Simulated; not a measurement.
{"formula": "MgSnVF6", "space_group": "P-31c", "property": "band gap", "method": {"name": "HSE06, without phonons or spin–orbit coupling, but for the values that name the coupling", "program": "dft", "known_error": "In our tests on 44 magnetic insulators of 3d metals, HSE06 missed the measured gap, mostly an edge of absorption, by 0.7 eV on average, and was usually too wide."}, "notes": ["The least direct gap is taken within one spin.", "HSE06's band edges were sought on its k-mesh, at points where the ground state's bands lie at or near their edges, and where its own levels pointed to a narrower gap. So a place that symmetry doesn't fix is usually taken from those bands, and is only rough.", "Excitations within a partly filled d shell can absorb light far below this gap.", "That is with the moments along c, and is only an estimate, since a magnet's band edges may be other states in the two methods.", "Coordinates of k are in the reciprocal axes of the conventional cell.", "The remaining notes are on the crystal's structure and ground state.", "r²SCAN+U can choose the wrong magnetic order, or give one to a crystal that really has none."], "caution": "The crystal's structure or ground state is in some doubt; see the notes after the results.", "structure": {"cell": {"a": 5.38, "c": 10.131}, "sites": [["Mg", "2c", "1/3", "2/3", 0.25], ["Sn", "2b", 0, 0, 0], ["V", "2d", "2/3", "1/3", 0.25], ["F", "12i", 0.0132, 0.3668, 0.1429]], "relaxed_in": "r²SCAN+U (U = 1 eV on V)", "starting_structure": "a calculated one from the Alexandria database"}, "values": {"band_gap_eV": 3.1, "gap_type": "indirect", "valence_top_at": "near k = (0.66, −0.33, 0.28)", "conduction_bottom_at": "Γ", "least_direct_gap_eV": 3.18, "least_direct_gap_at": "Γ", "band_gap_with_spin_orbit_eV": 3.05, "sizes_of_the_largest_moments_within_atomic_spheres_μB": {"V": 2.28}}, "ground_state": {"method": "r²SCAN+U", "program": "dft", "energy_above_hull_meV_per_atom": 86, "band_gap_eV": 2.19, "band_gap_with_spin_orbit_eV": 2.14, "magnetic_order": "ferromagnetic", "kind_of_order_is_decided_in_this_method": false}, "notes_on_the_results": {"notes": ["Both edges belong to the majority spin.", "The gap with spin–orbit coupling is HSE06's, less the 0.05 eV that the coupling takes from the gap in r²SCAN+U on this structure.", "The remaining notes are on the crystal's structure and ground state.", "The magnetic order is undecided, since the lowest states are too close to rank with confidence.", "The gap depends on the order: in r²SCAN+U and on the same k-points, another state, with opposed spins and no net moment, has a gap that is 0.13 eV wider."]}, "run_times": {"this_property": ["HSE06 single point with band energies (18 atoms, 32 k-points, bands at 1 k-point, spin-polarised): 49 s on 16 vCPUs (AMD EPYC)."]}}